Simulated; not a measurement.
{"series": "Metals through monolayer 1H-MoSe₂ with a vacancy of one Mo and three of its Se neighbours (cut from the upper face)", "what_changes": "the metal", "about": "These values are gathered from the members' own records, and the series may have further members that aren't given here. A pair of members is compared in the methods that have both. The methods disagree on it if two put it in opposite orders, each by more than any stated margin, and it's otherwise too close to tell if one is within that margin. Signs are counted likewise. A percentage is null where the mean size is within the margin. Agreement between methods doesn't show that they're right.", "quantities": [{"quantity": "the barrier for one neutral atom to pass through, from where it lands on the upper face (0 where it falls into the opening; a low one can hide a deep trap, as it leaves out the energy to get away), in eV"}, {"quantity": "the atom's binding energy in the deepest minimum that was found at the opening with the sheet's atoms in their places, from the free atom (positive where it binds), in eV", "methods_and_checks": ["Plane-wave PAW DFT in our DFT code, on a neutral, free-standing sheet. r²SCAN+rVV10 (in TaS₂ and NbS₂, rev-vdW-DF2) relaxed the minima and paths, which the learned potential PET-MAD-S 1.6 proposed, and the other functionals are single points at its structures. The barriers are unchecked, as we found no measured one for a metal's passage through a known opening. Against related measurements, mostly on supported sheets or bulk crystals, r²SCAN+rVV10 missed two of our marks. Taking a top under the free atom's energy plus 0.3 eV as passable, it gave 4 of 5 reported outcomes (3 of them inferred with DFT's help), but not the only one that was blocked, Au at bilayer silica. For K on graphene it gave a binding 46% (0.46 eV) stronger, and a height just over 7% lower, than those on graphite, against marks of 25% and 7%. It met our marks on 6 bond lengths in graphene's holes (1.2% off on average; 4 are EXAFS fits of N-doped carbon powders) and on adatoms' sites and magnetism (5 of 6 right, but not Co's site). The search can miss a lower path or minimum. A second one, with other random starts and twice the effort, moved 5 of 58 random cases' barriers by over 0.1 eV: one down by 0.4 eV (53%), and four up by 8 to 14%. Another learned potential led DFT to a barrier over 0.1 eV lower in 2 of 27 (by 4 to 5%), and to such a deeper minimum in 1 of 28 (by 7% of its binding). Cells about twice as large moved 10 barriers by 0.05 eV on average (1.5% of their mean, but 45% of the smallest), and their binding energies by up to 7%, though the cases that depend most on the k-mesh weren't among them. In 4 cases VASP, on the same structures, differed by up to 0.02 eV in the barrier (at most 8%) and up to 0.13 eV in the binding energy (29% of that one)."], "agreement": {"margin": 0.1, "all methods": {"on_each_pair's_order": {"agree": 687, "disagree": 49, "too_close_to_tell": 44}}, "HSE06+rVV10 against r²SCAN+rVV10": {"on_each_pair's_order": {"agree": 718, "disagree": 15, "too_close_to_tell": 47}, "mean_difference": -0.0963, "mean_absolute_difference_as_percent_of_the_mean_size": 5.3}, "rev-vdW-DF2 against r²SCAN+rVV10": {"on_each_pair's_order": {"agree": 719, "disagree": 20, "too_close_to_tell": 41}, "mean_difference": -0.076, "mean_absolute_difference_as_percent_of_the_mean_size": 6.7}, "RPBE against r²SCAN+rVV10": {"on_each_pair's_order": {"agree": 715, "disagree": 14, "too_close_to_tell": 51}, "mean_difference": -0.754, "mean_absolute_difference_as_percent_of_the_mean_size": 15.3}}}]}